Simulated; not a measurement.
{"formula": "Hf3NbFe8", "space_group": "R3m", "property": "relaxed structure and formation energy", "method": {"name": "r²SCAN", "program": "dft", "known_error": "On magnetic metals in our tests, it missed measured formation enthalpies by 0.08 eV per atom and volumes by 2% on average. Its competing phases and elements may have used any of our builds. Put on one zero, their energies agreed within 0.13 meV per atom in nine of ten, but about one magnetic run in fifty ended in another state."}, "notes": ["A learned potential took the relaxation's first steps, and DFT finished it. No distortion of lower symmetry was looked for, except any that an order of spins or orbitals brings, so the crystal may be unstable against one.", "The values with spin–orbit coupling rest on a further run, with no atom moved and the spins started along c. All the others leave it out.", "The hull is built from a list of measured and predicted phases of these elements, in the same method. Most of those were relaxed by a learned potential and then loosely by DFT, which in a few left the potential's cell as it was.", "In our tests the cohesive energies of 22 transition metals missed by 0.4 eV per atom on average, and a compound carries its elements' errors in proportion.", "The states at the Fermi level are averaged over about 0.1 eV.", "A label such as Hf1 counts that element's sites, in the structure's order.", "The formation energy is relative to hcp Hf, bcc Nb and ferromagnetic bcc Fe.", "Our list of phases has no other structure of this formula, so none was compared.", "r²SCAN puts the magnetic metals Cr, Fe and Co too low in energy beside many of their compounds, so one that has been made can seem unstable, most of all where that element is among its competing phases. In our tests, the formation energies of CoSb, Co₂P, Zr₂Co, HfCo₂, FeGe, FeSi and Cr₃Si lay about 0.1 to 0.2 eV per atom above measured ones, but those of Pt's alloys with Cr or Fe (CrPt₃, FePt, FePt₃ and Fe₃Pt) lay about as far below.", "r²SCAN can give a metal moments that are too large, or that the real one lacks, and can choose the wrong order."], "structure": {"cell": {"a": 4.947, "c": 24.235}, "sites": [["Hf", "3a", 0, 0, 0], ["Hf", "3a", 0, 0, 0.1256], ["Hf", "3a", 0, 0, 0.5017], ["Nb", "3a", 0, 0, 0.626], ["Fe", "3a", 0, 0, 0.3132], ["Fe", "3a", 0, 0, 0.8133], ["Fe", "9b", 0.1667, 0.8333, 0.3962], ["Fe", "9b", 0.1667, 0.8333, 0.8971]], "relaxed_in": "r²SCAN", "before_relaxation": {"source": "a calculated one from the Alexandria database", "space_group": "R3m", "cell": {"a": 4.913, "c": 24.08}, "sites": [["Hf", "3a", 0, 0, 0], ["Hf", "3a", 0, 0, 0.126], ["Hf", "3a", 0, 0, 0.5023], ["Nb", "3a", 0, 0, 0.6264], ["Fe", "3a", 0, 0, 0.3136], ["Fe", "3a", 0, 0, 0.8137], ["Fe", "9b", 0.1667, 0.8333, 0.3965], ["Fe", "9b", 0.1668, 0.8332, 0.8976]]}}, "values": {"formation_energy_eV_per_atom": -0.193, "energy_above_hull_meV_per_atom": 5, "cohesive_energy_eV_per_atom": 5.43, "band_gap_eV": 0.0, "states_at_fermi_level_per_eV_per_atom": 0.55, "unenhanced_sommerfeld_coefficient_mJ_per_K2_per_mol_of_atoms": 1.31, "density_g_per_cm3": 10.43, "volume_Å3_per_atom": 14.27, "magnetic_order": "ferrimagnetic", "kind_of_order_is_decided_in_this_method": true, "net_moment_μB_per_formula_unit": 14.78, "formation_energy_with_spin_orbit_eV_per_atom": -0.197, "band_gap_with_spin_orbit_eV": 0.0, "states_at_fermi_level_with_spin_orbit_per_eV_per_atom": 0.54, "dimensions_of_bonding": 3, "is_polar": true, "nearest_neighbours_Å": {"Fe–Fe": 2.46, "Hf–Fe": 2.87, "Nb–Fe": 2.89}, "neighbours": {"Hf1": "12 Fe (3 at 2.87 and 9 at 2.90 Å), 3 Nb at 3.02 Å and 1 Hf at 3.04 Å", "Hf2": "12 Fe (9 at 2.90 and 3 at 2.91 Å) and 4 Hf at 3.04 Å", "Hf3": "12 Fe (6 at 2.89, 3 at 2.90 and 3 at 2.93 Å), 1 Nb at 3.01 Å and 3 Hf at 3.04 Å", "Nb": "12 Fe (3 at 2.89 and 9 at 2.90 Å) and 4 Hf (1 at 3.01 and 3 at 3.02 Å)", "Fe1": "6 Fe (3 at 2.46 and 3 at 2.47 Å), 3 Hf at 2.90 Å and 3 Nb at 2.90 Å [icosahedron]", "Fe2": "6 Fe at 2.48 Å and 6 Hf at 2.90 Å [icosahedron]", "Fe3": "6 Fe (5 at 2.47 and 1 at 2.48 Å), 1 Nb at 2.89 Å and 5 Hf (4 at 2.90 and 1 at 2.93 Å) [icosahedron]", "Fe4": "6 Fe (1 at 2.46, 4 at 2.47 and 1 at 2.48 Å), 4 Hf (1 at 2.87, 2 at 2.89 and 1 at 2.91 Å) and 2 Nb at 2.90 Å [icosahedron]"}, "lowest_mixture_of_other_formulas": [{"formula": "HfFe2", "space_group": "Fd-3m", "share_of_atoms": 0.75, "formation_energy_eV_per_atom": -0.256, "structure_is_from": "the Materials Project"}, {"formula": "Nb6Fe7", "space_group": "R-3m", "share_of_atoms": 0.141, "formation_energy_eV_per_atom": -0.033, "structure_is_from": "the Materials Project"}, {"formula": "NbFe5", "space_group": "F-43m", "share_of_atoms": 0.109, "formation_energy_eV_per_atom": -0.019, "structure_is_from": "Alexandria"}], "energy_above_that_mixture_meV_per_atom": 5}, "notes_on_the_results": {"notes": ["The relaxed crystal is itself among the listed phases, one from Alexandria."]}, "run_times": {"relaxation_and_ground_state": ["The learned potential PET-OMat, first guess at the structure, which DFT may not use (12 atoms): 8 s on 4 vCPUs (Intel Xeon).", "r²SCAN single point, 2 runs (12 atoms, spin-polarised): 67 s (64 k-points) and 1.7 min (256 k-points, light settings) on 4 vCPUs (AMD EPYC).", "r²SCAN relaxation, 4 runs (spin-polarised): from 22 s (12 atoms, 256 k-points, 5 steps) to 1.7 min (24 atoms, 128 k-points, 5 steps) on 16 vCPUs (AMD EPYC), summing to 3.9 min.", "r²SCAN single point, 9 runs (12 atoms, 256 k-points, light settings): from 22 s to 81 s (spin-polarised) on 4 vCPUs (AMD EPYC), summing to 6.6 min.", "r²SCAN single point, 13 runs (spin-polarised): from 24 s (24 atoms, 128 k-points, light settings) to 72 s (24 atoms, 256 k-points) on 16 vCPUs (AMD EPYC), summing to 7.8 min.", "r²SCAN single point with band energies (12 atoms, 500 k-points, bands at 150 k-points, spin-polarised): 59 s on 16 vCPUs (AMD EPYC).", "r²SCAN single point with density of states (12 atoms, 108 k-points, 864-point k-mesh for the density of states, spin-polarised): 18 s on 16 vCPUs (AMD EPYC).", "r²SCAN+SOC single point with density of states (12 atoms, 108 k-points, 864-point k-mesh for the density of states): 70 s on 16 vCPUs (Intel Xeon).", "Together these used 4.4 vCPU-hours."]}}